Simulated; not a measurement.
{"material": "amorphous Al₆₄Si₂₉La₇ oxynitride with 22% N", "family": "silicate glasses and oxynitrides", "design": {"base": "Al", "second": "Si", "second_percent": 29, "third": "La", "third_percent": 7, "fourth": null, "fourth_percent": 0, "nitrogen": 22}, "nominal_atomic_percent": {"Al": 25.79, "La": 2.82, "N": 13.14, "O": 46.57, "Si": 11.68}, "method": "One cell of this glass, which learned potentials quenched from the melt and DFT then relaxed. One cell's values scatter about the glass's. Springs kept the hot anions from pairing. So fast a quench leaves more disorder than a real glass has, and the composition may really crystallise or unmix. VASP then calculated the cells in r²SCAN+rVV10 at one k-point, without spin. A cell counts as relaxed if no force is over 0.15 eV/Å. A learned potential proposes how the ions follow a strain or a field, and directions in which it slides are pinned. That can leave one cell's modulus a fifth too high. The moduli are Voigt's averages, an upper bound. Neighbours are counted within 1.32 times the cation's usual distance to its three nearest anions, and their means are over the cations. The mean bond length averages each kind of bond's median. The formation energy is from the elements' crystals and molecules, whose runs had their own cutoff and k-meshes, with no correction. The electrons' responses are plain r²SCAN's. The spectrum is of independent electrons on a finer mesh, with the empty bands raised by HSE06's shift. Tauc's line is fitted where α is 30,000 to 200,000 per cm, and no gap is given where it ends well below the cells' lowest transitions. The index is at 633 nm, from ε∞ in a finite field, with that spectrum's dispersion.", "check_against_measurements": {"summary": "Against measurements on dense films and bulk glasses of oxides and oxynitrides, this method's mean error, and its root-mean-square error in a change, were: density 1% low and 5% (45 cases); Young's modulus 18% low and 21% (29 cases); index 1% high and 3% (34 cases); dielectric constant κ 3% low and 37% (76 cases); Tauc gap 13% low and 23% (31 cases, and 1 with no value). Over amorphous materials of all sorts, they were 1% high and 2% for 50 bond lengths, and 1% high and 13% for 53 coordination numbers. No formation energy or thermal conductivity was compared.", "properties": {"density": {"bar": "met", "least_change_taken_as_resolved": "12%"}, "Young's modulus": {"bar": "missed, with an error in a change of 21% (23% among films), against a bar of 11% and 64% for predicting no change", "least_change_taken_as_resolved": "26%"}, "refractive index": {"bar": "missed, with an error in a change of 4.1% among films, against a bar of 3.5% and 19% for predicting no change", "least_change_taken_as_resolved": "7%"}, "dielectric constant κ": {"bar": "missed, with an error in a change of 37% (45% among films), against a bar of 15% and 90% for predicting no change", "least_change_taken_as_resolved": "57%"}, "Tauc gap": {"bar": "missed, with an error in a change of 23%, against a bar of 9% and 39% for predicting no change", "least_change_taken_as_resolved": "26%"}, "mean bond length": {"bar": "missed, with an error in a change of 2.7% among films, against a bar of 2% and 22% for predicting no change", "least_change_taken_as_resolved": "4%"}, "mean coordination number": {"bar": "missed, with an error in a change of 13% (15% among films), against a bar of 10% and 69% for predicting no change", "least_change_taken_as_resolved": "17%"}}}, "atoms_in_the_cell": {"Al": 27, "La": 3, "N": 14, "O": 48, "Si": 12}, "density_g_per_cm3": 3.2, "youngs_modulus_gpa": 146.466, "mean_coordination": 4.381, "mean_bond_length_angstrom": 1.87, "formation_energy_ev_per_atom": -2.716, "bulk_modulus_gpa": 108.612, "shear_modulus_gpa": 57.427, "failures": [], "structure_from_the_learned_potential": {"cubic_cell_side_angstrom": 10.83, "positions_angstrom": {"Al": [[0.728, 2.57, 9.342], [3.481, 7.201, 1.838], [1.55, 5.357, 3.206], [0.749, 8.52, 8.519], [9.29, 6.765, 7.434], [7.396, 5.97, 5.029], [9.163, 2.672, 0.455], [8.717, 9.473, 7.993], [2.473, 4.46, 0.283], [6.688, 8.858, 6.255], [3.971, 8.395, 7.777], [6.264, 1.4, 9.989], [10.049, 7.137, 4.307], [9.361, 9.923, 2.516], [1.297, 0.085, 2.05], [10.063, 2.304, 3.342], [2.251, 7.172, 5.984], [10.448, 10.735, 10.27], [8.189, 5.363, 10.387], [4.691, 7.433, 4.79], [8.92, 0.593, 5.295], [5.627, 3.188, 5.773], [4.784, 9.165, 10.219], [6.741, 7.203, 9.156], [0.997, 5.575, 8.706], [2.357, 0.021, 8.507], [4.428, 0.221, 6.309]], "La": [[6.891, 7.633, 2.272], [8.532, 3.674, 7.681], [10.813, 7.49, 1.094]], "N": [[5.552, 1.621, 6.803], [4.091, 6.844, 6.452], [9.454, 3.442, 2.08], [2.408, 3.807, 3.572], [7.86, 10.357, 6.494], [0.806, 10.186, 9.094], [2.51, 2.832, 0.982], [8.848, 0.763, 3.348], [6.181, 10.335, 10.083], [6.515, 7.631, 4.872], [9.397, 8.242, 3.049], [8.946, 9.916, 9.736], [7.78, 9.943, 1.542], [10.642, 5.804, 3.104]], "O": [[4.59, 1.48, 10.588], [7.584, 1.462, 8.577], [2.108, 8.099, 7.465], [2.262, 5.78, 1.506], [8.932, 3.853, 10.038], [5.978, 0.921, 2.467], [8.085, 1.983, 6.071], [4.461, 8.237, 0.871], [7.379, 7.979, 10.653], [10.31, 3.027, 4.948], [0.77, 7.852, 4.952], [7.734, 1.643, 0.713], [4.542, 6.767, 3.152], [2.821, 0.268, 6.88], [3.366, 1.313, 3.015], [5.275, 2.706, 4.163], [10.68, 10.187, 1.256], [8.198, 6.071, 8.74], [10.598, 0.693, 5.84], [2.429, 0.179, 0.758], [0.842, 1.706, 2.723], [3.991, 4.824, 10.446], [3.121, 8.411, 4.783], [2.274, 1.669, 9.395], [6.242, 3.217, 9.78], [3.537, 9.651, 9.079], [0.743, 7.079, 9.632], [7.478, 8.112, 7.713], [8.913, 5.932, 1.048], [8.995, 6.527, 5.674], [1.809, 2.805, 6.024], [6.439, 5.677, 10.415], [1.971, 7.976, 2.504], [6.822, 4.539, 5.909], [10.051, 8.335, 7.59], [1.256, 10.17, 3.613], [5.076, 7.73, 9.044], [3.997, 4.164, 6.036], [2.508, 5.305, 7.862], [1.119, 4.256, 9.907], [5.238, 4.981, 8.188], [10.462, 1.715, 10.486], [4.853, 0.019, 4.618], [5.087, 9.417, 6.779], [7.926, 5.542, 3.362], [1.947, 5.584, 5.1], [10.46, 5.46, 7.644], [10.768, 2.58, 7.722]], "Si": [[7.496, 0.708, 2.063], [5.394, 4.55, 9.781], [0.286, 2.202, 6.129], [7.576, 9.647, 10.662], [7.105, 1.057, 7.074], [4.889, 1.25, 3.613], [3.993, 5.389, 7.249], [2.529, 3.998, 5.224], [1.771, 8.73, 3.948], [3.061, 1.512, 0.064], [2.339, 2.489, 2.595], [9.242, 5.047, 2.474]]}}, "structure_relaxed_by_dft": {"cubic_cell_side_angstrom": 10.828, "positions_angstrom": {"Al": [[0.729, 2.561, 9.343], [3.471, 7.193, 1.833], [1.555, 5.381, 3.201], [0.75, 8.516, 8.508], [9.275, 6.766, 7.431], [7.388, 5.963, 5.024], [9.162, 2.664, 0.445], [8.732, 9.476, 7.993], [2.472, 4.463, 0.276], [6.691, 8.85, 6.263], [3.972, 8.387, 7.775], [6.273, 1.405, 9.998], [10.045, 7.127, 4.311], [9.355, 9.921, 2.527], [1.293, 0.088, 2.052], [10.06, 2.317, 3.345], [2.256, 7.175, 5.98], [10.456, 10.726, 10.272], [8.189, 5.351, 10.38], [4.691, 7.426, 4.788], [8.921, 0.594, 5.297], [5.621, 3.187, 5.782], [4.779, 9.166, 10.217], [6.742, 7.207, 9.164], [0.99, 5.561, 8.699], [2.36, 0.027, 8.499], [4.431, 0.216, 6.303]], "La": [[6.897, 7.62, 2.261], [8.544, 3.679, 7.67], [10.823, 7.509, 1.076]], "N": [[5.554, 1.617, 6.798], [4.099, 6.84, 6.457], [9.435, 3.443, 2.075], [2.407, 3.823, 3.563], [7.862, 10.355, 6.496], [0.803, 10.188, 9.073], [2.502, 2.833, 0.976], [8.841, 0.771, 3.35], [6.179, 10.34, 10.088], [6.513, 7.628, 4.876], [9.391, 8.243, 3.061], [8.952, 9.899, 9.747], [7.776, 9.942, 1.552], [10.639, 5.811, 3.099]], "O": [[4.59, 1.495, 10.577], [7.585, 1.467, 8.582], [2.116, 8.09, 7.47], [2.253, 5.787, 1.49], [8.951, 3.852, 10.027], [5.978, 0.951, 2.46], [8.092, 1.985, 6.074], [4.437, 8.232, 0.862], [7.373, 7.982, 10.664], [10.311, 3.031, 4.957], [0.764, 7.849, 4.965], [7.735, 1.632, 0.701], [4.527, 6.757, 3.153], [2.82, 0.27, 6.869], [3.356, 1.314, 3.011], [5.244, 2.709, 4.175], [10.672, 10.186, 1.261], [8.198, 6.071, 8.741], [10.605, 0.687, 5.827], [2.425, 0.176, 0.758], [0.836, 1.712, 2.72], [3.996, 4.829, 10.458], [3.121, 8.411, 4.795], [2.276, 1.667, 9.385], [6.257, 3.224, 9.801], [3.54, 9.656, 9.07], [0.735, 7.073, 9.624], [7.487, 8.108, 7.719], [8.909, 5.941, 1.04], [8.986, 6.517, 5.673], [1.822, 2.804, 6.018], [6.442, 5.688, 10.415], [1.965, 7.952, 2.528], [6.819, 4.536, 5.909], [10.054, 8.326, 7.585], [1.263, 10.169, 3.611], [5.08, 7.732, 9.043], [3.998, 4.163, 6.038], [2.505, 5.295, 7.867], [1.12, 4.244, 9.9], [5.23, 4.967, 8.193], [10.47, 1.706, 10.492], [4.858, 0.013, 4.607], [5.089, 9.415, 6.782], [7.923, 5.544, 3.358], [1.95, 5.595, 5.103], [10.446, 5.45, 7.644], [10.778, 2.565, 7.723]], "Si": [[7.497, 0.712, 2.067], [5.4, 4.552, 9.788], [0.302, 2.195, 6.125], [7.574, 9.651, 10.666], [7.104, 1.054, 7.078], [4.88, 1.254, 3.606], [3.989, 5.381, 7.249], [2.532, 4.006, 5.215], [1.766, 8.729, 3.963], [3.06, 1.514, 0.061], [2.335, 2.497, 2.591], [9.242, 5.052, 2.466]]}}, "run_times": ["melt and quench on the learned potential PET-MAD-S 1.6 (with VASP's single points, to correct its pressure), 6 runs (97 to 104 atoms): 11,519 to 12,639 s each on 4 vCPUs (AMD EPYC).", "r²SCAN+rVV10 relaxation in VASP, 6 runs (97 to 104 atoms): 310 to 1,273 s each on 16 vCPUs (AMD EPYC).", "r²SCAN response to a field in VASP, 4 runs (97 to 102 atoms): 1,048 to 1,841 s each on 16 vCPUs (AMD EPYC, Intel Xeon).", "r²SCAN+rVV10 force constants in VASP, 4 runs (97 to 102 atoms): 407 to 602 s each on 16 vCPUs (AMD EPYC, Intel Xeon).", "r²SCAN+rVV10 elastic constants in VASP, 6 runs (97 to 104 atoms): 646 to 1,109 s each on 16 vCPUs (AMD EPYC).", "HSE06 levels in VASP, 4 runs (97 to 102 atoms): 155 to 259 s each on 16 vCPUs (AMD EPYC).", "r²SCAN optical spectrum in VASP, 4 runs (97 to 102 atoms): 411 to 943 s each on 16 vCPUs (AMD EPYC, Intel Xeon)."]}